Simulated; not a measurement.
{"formula": "Na2PtSe2", "space_group": "Cmc2_1", "property": "large polarons", "method": {"name": "r²SCAN, by Fröhlich's model and Feynman's solution of it, from the band masses, the Born charges and the vibrations at Γ", "program": "dft", "known_error": "In our tests on six simple semiconductors and halides, the electrons' coupling lay within 20% of the value that follows from measurements in five (listed by Devreese, arXiv:cond-mat/0004497) and was half of it in CuCl (whose measured phonon we took from memory), and holes, edges of d or f bands and compounds of Pb, Bi or Po weren't tested."}, "notes": ["Spin–orbit coupling is left out. Where an edge is made of the levels of Pt or Se, other than s levels, it can change that carrier's mass severalfold, and the other values change with the mass.", "Masses are in electron masses, at the polar phonons' energy from each band edge, and α is the Fröhlich coupling. The model leaves out short-range forces, which can trap a carrier whatever its α.", "Here k is in the reciprocal vectors of the cell that is given.", "The remaining notes are on the crystal's structure and ground state.", "The gap in r²SCAN is typically 20 to 30% too narrow, by our tests."], "caution": "Some of these results are doubtful; see the notes after them.", "structure": {"cell": {"a": 3.709, "b": 10.748, "c": 11.309}, "sites": [["Na", "4a", 0, 0.0618, 0], ["Na", "4a", 0, 0.3253, 0.2287], ["Pt", "4a", 0, 0.3632, 0.882], ["Se", "4a", 0, 0.0511, 0.2611], ["Se", "4a", 0, 0.2225, 0.503]], "relaxed_in": "r²SCAN", "starting_structure": "a calculated one from the Materials Project"}, "values": {"electron_frohlich_coupling": 1.83, "electron_polaron_binding_meV": 38, "electron_polaron_mass_m_e": 0.97, "hole_frohlich_coupling": 2.22, "hole_polaron_binding_meV": 46, "hole_polaron_mass_m_e": 2.2, "mean_longitudinal_polar_phonon_meV": 20}, "ground_state": {"method": "r²SCAN", "program": "dft", "energy_above_hull_meV_per_atom": 0, "magnetic_order": "none"}, "notes_on_the_results": {"notes": ["ε∞ is 6.58 and ε₀ is 12.0, and 1/ε∞ − 1/ε₀, as a mean over directions, is 0.0711. The longitudinal polar modes that screen most lie between 13 and 29 meV.", "Electrons, at a point near k = (0.25, 0.12, 0.01): the conductivity mass is 0.60, and α uses ⟨√m⟩² = 0.85. Summed over the polar modes, α is 1.83, and with a mean phonon of 20 meV the length √(ħ/2mω) is 14.8 Å. The polaron is bound by 38.5 meV, and its mass is 0.97. With the band's anisotropy, the coupling is taken to add to the polaron's mass as α = 2.44 would in a round band. By direction and band, the masses run from about 0.25 to 4.8 or more, so one mass stands for them only roughly.", "Holes, at the zone-boundary point k = (0, 1, 0): the conductivity mass is 1.3, and α uses ⟨√m⟩² = 1.4. Summed over the polar modes, α is 2.22, and with a mean phonon of 20 meV the length √(ħ/2mω) is 11.6 Å. The polaron is bound by 46.3 meV, and its mass is 2.2. With the band's anisotropy, the coupling is taken to add to the polaron's mass as α = 2.47 would in a round band. By direction and band, the masses run from about 0.85 to 3.0 or more, so one mass stands for them only roughly. Another valley at the zone-boundary point k = (0.5, 0.5, 0), 0.10 eV further from the gap, is left out.", "With so narrow a calculated gap, ε∞ and a light band's mass can be far off, and the polarons' values with them.", "The remaining notes are on the crystal's structure and ground state.", "An estimate puts this formula's other structure higher. It rests on a stored DFT result in the DFT code's r²SCAN+rVV10, shifted by a fit to the scale of the DFT code's r²SCAN. Only the shift depends on a structure that a learned potential relaxed."]}, "run_times": {"this_property": ["r²SCAN DFPT Γ-point phonons, permittivity and Born charges with their ground state (10 atoms, 80 k-points, further k-points of its own for the field's response): 51 s on 16 vCPUs (AMD EPYC).", "r²SCAN single point with band energies (10 atoms, 48 k-points, bands at 393 k-points): 42 s on 16 vCPUs (Intel Xeon).", "r²SCAN single point with band energies, 5 runs (10 atoms, 48 k-points): from 12 s (bands at 1 k-point) to 37 s (bands at 56 k-points) on 4 vCPUs (Intel Xeon), summing to 92 s.", "Together these used 31 vCPU-minutes."]}}